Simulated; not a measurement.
{"fragment": "CF4", "formula": "CF4", "face": "W(110)", "about": "Part of a network of reactions for the thermal atomic layer deposition of W on itself. The slab was cut from the crystal at rev-vdW-DF2's lattice (a = 3.172 Å), and is 6.7 Å thick, with its lowest 50% of atoms held. In rev-vdW-DF2's tests of this slab with Cl, CO and an adatom, a finer k-mesh than the energies' moved an energy of adsorption by up to 0.04 eV (2.1%), a wider cell (where the site was the same) by 0.010 eV (0.5%), and more held layers by 0.02 eV (0.8%), where the percentages are of those energies' mean size.", "method": "Plane-wave PAW DFT. rev-vdW-DF2 made the structures and vibrations, from starts that learned potentials proposed, and r²SCAN+rVV10, optB88-vdW and RPBE are single points on those structures. optB88-vdW is close kin to rev-vdW-DF2, so their agreement shows little, and RPBE has no dispersion, so it binds large fragments too weakly. A star marks what is adsorbed. Each fragment is alone in its cell on a clean face, where a film that grows is crowded and rough. Energies are electronic, with no zero-point energy unless they say so. The slab is W64, with its lowest 32 atoms held, in a cell of 1.14 nm² by 25 Å, with a dipole correction. Its k-mesh is 3×3 for structures and 3×3 for energies, which are extrapolated from a Gaussian smearing of 0.2 eV. Each energy had a search for lower electronic states. rev-vdW-DF2's also tested for a magnet, and the other methods have spin only where it found one. Free molecules and solids were relaxed in rev-vdW-DF2 too, in cells and meshes of their own, and each method has one cutoff for them and the slab. Atoms count as bonded within 1.22 times the sum of their covalent radii plus 0.1 Å, and hollows of different stacking aren't told apart. Wavenumbers are with the slab held still, so by the reduced mass the stretch of a bond to one of its atoms is too low, by up to about half where that atom is much the lighter.", "search": "The learned potential PET-MAD relaxed 112 starts, which were made by docking it at random sites. It then tried 96 changes to the lowest. Another learned potential relaxed 144 more starts. DFT relaxed 5 of the proposed structures.", "known_errors": ["Against 9 binding energies of H, O and small molecules on Ru, Rh and Ir, derived from measurements, the mean absolute error was 0.33 eV (29% of the mean size) in rev-vdW-DF2, 0.49 (43%) in r²SCAN+rVV10, 0.33 (29%) in optB88-vdW and 0.29 (25%) in RPBE. In rev-vdW-DF2, all of them were too strong. RPBE's error is mostly that of NH₃ and two alkanes, which it binds too weakly or not at all. In rev-vdW-DF2, 7 differences between them of over 0.2 eV (0.61 on average) were 25% off, and 100% had the right sign. So rev-vdW-DF2 missed our pass mark (0.2 eV and 25%, with differences under 50% off and 85% right in sign). Trends between faces are barely tested. No measured case had a halogen, a precursor or a large ligand, or was on Mo or a compound.", "A random 75 early fragments were searched again, about three times as hard and from another seed. In rev-vdW-DF2 that found a state over 0.1 eV lower (3% of a mean formation energy) in 6 of them, by at most 0.8 eV. The larger ones among them had had about 50 to 65 starts on PET-MAD, where later ones have 112."], "first_starts_that_became_something_else_on_PET-MAD": {"CF* + 3 F*": 1}, "adsorption_energy_eV": {"reaction": "CF4(g) → CF4*", "rev-vdW-DF2": -0.14, "r²SCAN+rVV10": -0.21, "optB88-vdW": -0.2, "RPBE": 0.07, "range": "0.28 eV, 181% of their mean size (0.07 eV without RPBE)", "signs": "differ, but only by RPBE's"}, "formation_energy_eV": {"reaction": "4 HF(g) + CH4(g) → CF4* + 4 H2(g)", "rev-vdW-DF2": 2.37, "r²SCAN+rVV10": 2.32, "optB88-vdW": 2.25, "RPBE": 3.04, "range": "0.79 eV, 32% of their mean size (0.12 eV without RPBE)", "signs": "agree"}, "desorption": {"about": "Whole, by detailed balance with an ideal gas, assuming that every collision sticks with no barrier, on 15 sites a nm². It may react sooner. The adsorbate's atoms vibrate harmonically on a rigid slab, with imaginary modes and those under 50 cm⁻¹ raised to that, which understates the entropy of what is loosely bound.", "°C": [200, 300, 400], "rev-vdW-DF2_zero_point_change_on_adsorbing_eV": 0.02, "free_energy_of_adsorption_at_10_Pa_eV": {"rev-vdW-DF2": [0.9, 1.1, 1.3], "r²SCAN+rVV10": [0.83, 1.04, 1.23], "optB88-vdW": [0.84, 1.04, 1.24]}, "log10_rate_constant_per_s": {"rev-vdW-DF2": [13.5, 13.6, 13.6], "r²SCAN+rVV10": [12.8, 13.0, 13.1], "optB88-vdW": [12.9, 13.1, 13.1], "range": [0.7, 0.6, 0.5]}, "unbound_at_this_structure_or_too_weakly_bound_for_a_rate_in": ["RPBE"]}, "in_rev-vdW-DF2": {"bonded": "no bond to the slab", "bonds_to_the_slab_Å": "none, and the nearest contact is 3.69 Å", "own_bonds_Å": {"F1–C2": 1.34, "C2–F3": 1.34, "C2–F4": 1.33, "C2–F5": 1.34}, "bader_charge_e": -0.05, "bader_charges_e": {"F1": -0.63, "C2": 2.46, "F3": -0.63, "F4": -0.61, "F5": -0.63}, "work_function_eV": {"clean": 5.02, "with_it": 4.95}, "largest_move_of_a_slab_atom_Å": 0.0, "wavenumbers_cm-1": "5 16 18 29 34 36 411 411 595 596 596 863 1166 1169 1188", "structure_Å": "F1 0.00 0.00 3.71; C2 -1.15 -0.54 4.14; F3 -2.18 0.17 3.67; F4 -1.17 -0.54 5.47; F5 -1.24 -1.80 3.69"}, "run_times": ["a search for a fragment's poses with the learned potential PET-MAD (69 atoms): 408 s on 16 vCPUs (AMD EPYC).", "relaxations with a learned potential, and not DFT (69 atoms): 22 s on one shared H100.", "rev-vdW-DF2 relaxation of a slab, 6 runs (64 to 69 atoms): 78 to 993 s each on 16 vCPUs (AMD EPYC, Intel Xeon).", "rev-vdW-DF2 single point on a slab, with a search for lower electronic states, 3 runs (64 to 69 atoms): 122 to 336 s each on 16 vCPUs (AMD EPYC, Intel Xeon).", "r²SCAN+rVV10 single point on a slab, with a search for lower electronic states, 2 runs (64 to 69 atoms): 110 to 151 s each on 16 vCPUs (AMD EPYC).", "optB88-vdW single point on a slab, with a search for lower electronic states, 2 runs (64 to 69 atoms): 45 to 65 s each on 16 vCPUs (AMD EPYC, Intel Xeon).", "RPBE single point on a slab, with a search for lower electronic states, 2 runs (64 to 69 atoms): 29 to 47 s each on 16 vCPUs (AMD EPYC).", "rev-vdW-DF2 force constants of an adsorbate by finite differences in the DFT code (69 atoms): 2,258 s on 16 vCPUs (AMD EPYC)."]}